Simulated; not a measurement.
{"formula": "Ni3Mn3S8", "space_group": "R-3m", "property": "magnetic moments under pressure", "method": {"name": "r²SCAN, from cells of slightly less and more volume with the shape and atoms relaxed, at 0 K", "program": "dft", "known_error": "In our tests of r²SCAN on three strongly magnetic metals, the net moment's fall with pressure was within 12% of the measured one in two of them, but three times too small in YFe₂, and in 29 crystals whose d ln m/d ln V was 1 or more, another meta-GGA found no magnetic order in half, and typically differed by a factor of two in the rest."}, "notes": ["The remaining notes are on the crystal's structure and ground state.", "Without a U, r²SCAN can turn an insulating sulfide or selenide with moments into a metal, as r²SCAN did GaV₄S₈ in our tests, though most such metals had no gap in HSE06 either.", "r²SCAN can give a metal moments that are too large, or that the real one lacks, and can choose the wrong order."], "structure": {"cell": {"a": 6.821, "c": 16.761}, "sites": [["Ni", "3a", 0, 0, 0], ["Ni", "6c", 0, 0, 0.3759], ["Mn", "9d", 0.5, 0, 0.5], ["S", "6c", 0, 0, 0.2458], ["S", "18h", 0.1582, 0.8418, 0.084]], "relaxed_in": "r²SCAN", "starting_structure": "a calculated one from the Alexandria database"}, "values": {"log_moment_slope_with_log_volume": 2.04, "hydrostatic_bulk_modulus_GPa": 72.8}, "ground_state": {"method": "r²SCAN", "program": "dft", "energy_above_hull_meV_per_atom": 20, "magnetic_order": "ferrimagnetic"}, "notes_on_the_results": {"notes": ["With 2% less and more volume (steps of 0.02 in ln V), and the shape and atoms relaxed, in the same magnetic order, the pressure changes by +1.52 and −1.39 GPa, which is a bulk modulus of 72.8 GPa. Each 1% of volume changes a by 0.36% and c by 0.28%.", "The integral of the spin density's size, which is 1.02 μB per atom, changes by −4.23% when squeezed and by +3.93% when stretched, so d ln m/d ln V is 2.04. The net moment changes by +0.057 and −0.045 μB per formula unit."]}, "run_times": {"this_property": ["r²SCAN relaxation in a fixed cell, 5 runs (14 atoms, 432 k-points, spin-polarised): from 17 s (1 step) to 43 s (4 steps) on 16 vCPUs (AMD EPYC), summing to 2.1 min."]}}